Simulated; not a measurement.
{"formula": "AuSe", "space_group": "C2/m", "property": "Mössbauer parameters", "of": {"nucleus": "197Au"}, "method": {"name": "r²SCAN+rVV10", "program": "dft", "known_error": "Those of linear gold(I) were 11 to 38% too small, and those of square-planar gold(III) up to 1.9 mm/s off, most of all where the measured one is near zero."}, "notes": ["Spin–orbit coupling is left out, which can move the gradients at and beside Au. In our tests it moved some heavy elements' by next to nothing, and Bi's in Bi₂Se₃ by over half."], "values": {"sites": {"Au1": {"isomer_shift_mm_per_s": null, "quadrupole_splitting_mm_per_s": 2.48, "Vzz_1e21_V_per_m2": 22.7, "asymmetry": 0.43, "Vzz_axis": "at 90° to its shortest bond (to Se)"}, "Au2": {"isomer_shift_mm_per_s": null, "quadrupole_splitting_mm_per_s": -4.48, "Vzz_1e21_V_per_m2": -42.2, "asymmetry": 0.08, "Vzz_axis": "towards a neighbouring Se"}}}, "structure": {"cell": {"a": 12.225, "b": 3.725, "c": 8.444, "beta": 102.21}, "sites": [["Au", "4i", 0.037, 0, 0.2963], ["Au", "4i", 0.3501, 0, 0.9879], ["Se", "4i", 0.3253, 0, 0.6936], ["Se", "4i", 0.3988, 0, 0.2824]], "relaxed_in": "r²SCAN+rVV10", "starting_structure": "a measured one from the Crystallography Open Database"}, "ground_state": {"method": "r²SCAN+rVV10", "program": "dft", "energy_above_hull_meV_per_atom": 0, "magnetic_order": "none"}, "notes_on_the_results": {"notes": ["The parameters are for atoms at rest. Velocities are for the γ ray of 77.3 keV. The splitting has the sign of eQVzz, for the ground level's tabulated quadrupole moment Q of +547 mb (Stone, IAEA, INDC(NDS)-0833, 2021). A site's number counts its element's sites in the structure's order.", "At Au1 the isomer shift comes out as +2.09 mm/s.", "At Au2 the isomer shift comes out as +1.95 mm/s.", "By Löwdin's projections in the DFT code, Au1's d orbitals hold 9.48 electrons, and dxy + dx²−y² − (dxz + dyz)/2 − dz² is −0.37, with z along the axis of Vzz; Au2's d orbitals hold 9.71 electrons, and dxy + dx²−y² − (dxz + dyz)/2 − dz² is +0.22, with z along the axis of Vzz. These counts move charge from anions to cations, so they compare only between sites with like neighbours, and to about 0.03 electron. A positive imbalance makes Vzz more positive, but uneven p orbitals, which aren't counted, often outweigh it.", "The isomer shift is against a source in Pt, from the density at the nucleus by a straight line that is fitted to the measured shifts of 12 sites. It misses those by nearly a fifth of their range, so the shift isn't given as a value."]}, "run_times": {"this_property": ["r²SCAN+rVV10 single point with electric field gradients (8 atoms, 2,400 k-points): 32 s on 16 vCPUs (Intel Xeon).", "r²SCAN+rVV10 single point with electric field gradients on a coarser k-mesh as a check (8 atoms, 1,152 k-points): 2.3 min on 4 vCPUs (Intel Xeon).", "r²SCAN+rVV10 single point (8 atoms, 480 k-points): 17 s on 16 vCPUs (AMD EPYC).", "Together these used 22 vCPU-minutes."]}}